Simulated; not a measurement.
{"formula": "LaMnN3", "space_group": "Cmcm", "property": "effective masses", "method": {"name": "r²SCAN without spin–orbit coupling or phonons, as the bare bands' conductivity masses, averaged over each edge's carriers at 300 K", "program": "The DFT code and BoltzTraP2 26.3.1", "known_error": "Our tests don't cover masses that fail their checks, or that are from a gap under 0.1 eV."}, "notes": ["Carrier masses, by BoltzTraP2 on the DFT code's bands in r²SCAN without spin–orbit coupling, whose gap is 0.05 eV. They are averaged over the carriers in all of a band edge's valleys at 300 K, with one relaxation time. Below, k is in the reciprocal axes of the conventional cell. The figures in these notes are only a guide, and aren't given as values.", "The remaining notes are on the crystal's structure and ground state.", "r²SCAN can choose the wrong magnetic order, or give one to a crystal that really has none."], "caution": "Some of these results are doubtful; see the notes after them.", "values": {"electron_mass_mₑ": null, "hole_mass_mₑ": null}, "structure": {"cell": {"a": 4.012, "b": 12.126, "c": 5.489}, "sites": [["La", "4c", 0, 0.3779, 0.25], ["Mn", "4c", 0, 0.0982, 0.25], ["N", "4a", 0, 0, 0], ["N", "8g", 0.1584, 0.6985, 0.25]], "relaxed_in": "r²SCAN", "starting_structure": "a calculated one from the Alexandria database"}, "ground_state": {"method": "r²SCAN", "program": "dft", "energy_above_hull_meV_per_atom": 150, "magnetic_order": "antiferromagnetic"}, "notes_on_the_results": {"notes": ["Electrons, whose edge lies at a point near k = (0.23, 0, 0): 0.51 mₑ along a, 1.66 along b and 1.80 along c, with a harmonic mean of 0.97. Their density-of-states mass, with all bands and valleys, is 2.25 mₑ. At the edge's own wavevector, the next band of its spin lies 0.82 eV higher. Among the states within 0.1 eV of the edge, that vertical distance falls to about 0.32 eV.", "Holes, whose edge lies at a point near k = (0.2, 1, 0): 0.56 mₑ along a, 0.62 along c and 1.88 along b, with a harmonic mean of 0.76. Their density-of-states mass, with all bands and valleys, is 1.29 mₑ. At the edge's own wavevector, the next band of its spin lies 1.02 eV lower. Among the states within 0.1 eV of the edge, that vertical distance falls to about 0.76 eV.", "With a gap under 0.1 eV the masses are unsure, since a slight error in the levels could close it, or change a light mass greatly.", "The remaining notes are on the crystal's structure and ground state.", "Another structure of this formula, one from the Materials Project in space group C2/m, lies 66 meV per atom below the crystal.", "Calculated moments can open a gap as narrow as this crystal's in one that is really a metal, as r²SCAN's do in TaSe₂, though a real gap may also be wider."]}, "run_times": {"this_property": ["r²SCAN single point with band energies, 5 runs (10 atoms, 648 k-points, spin-polarised): from 35 s (bands at 80 k-points) to 53 s (bands at 320 k-points) on 16 vCPUs (Intel Xeon), summing to 3.5 min.", "BoltzTraP2, band interpolation and Boltzmann transport (10 atoms, 6 bands, 570 irreducible k-points): 8 s on 4 vCPUs (Intel Xeon).", "Together these used 56 vCPU-minutes."]}}